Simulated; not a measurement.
{"material": "amorphous SiO₂/largely crystalline HfO₂ with an oxide layer of 50% Dy and 50% Ga", "family": "dipole layers between amorphous silica and largely crystalline hafnia", "design": {"dopant": "Ga", "codopant": "Dy", "share": 50}, "added_cations_1e14_per_cm2": {"Dy": 3.63, "Ga": 3.63}, "method": "Learned potentials made this structure. NEP89 quenched the two films, and PET-MAD relaxed them, and then, with every mass set to 25 u, melted the middle of the stack at 5000 K, held it at 3200 K for 4.5 ps, cooled it to 1400 K in 9 ps and then to 100 K, and relaxed it. r²SCAN in our DFT code at 500 eV (PAW, Γ point, dipole correction) then relaxed it for up to 12 steps, towards 0.12 eV/Å. Atoms tagged 0 stayed where the potentials put them, and those tagged 2 moved as one body. The undoped stacks' and crystalline oxides' values were calculated beforehand in our DFT code, with the same PAW files. A threshold shift is the vacuum step of a blank, which is the same stack with a layer of HfO₂, less this stack's. The learned potential is poor for open 4f shells, so it melted Y in place of Dy, and only the DFT relaxation tells the two apart. There Dy is trivalent, with its 4f electrons held in the core, so their levels are left out of the gap.", "check_against_measurements": "This method missed its check: for six elements, differences between mean shifts were 0.32 V off, where 0.25 was allowed and predicting no change gives 0.44. That supports a large change's direction, and not its size. The other quantities are unchecked. Measured with Dy alone, in other stacks: about −0.25 V from a 1 nm cap, of which an unknown share reached the interface (Van Elshocht et al., Journal of Vacuum Science and Technology B 27, 209, 2009). No measured shift was compared for Ga.", "limits": "There is no silicon channel, gate metal or fixed charge, and the layer was put at the interface by hand. The potentials have no explicit long-range electrostatics. PET-MAD's energies favour large dipoles more than r²SCAN's do, so it probably exaggerates differences between layers. The slab's free faces can set its gap. The melt's height is fixed by an assumed volume for each oxide, which the added thickness mostly repeats.", "note": "This is one small glass. Its step scatters from glass to glass by 0.6 to 1.2 V, depending on the layer, so only the mean of many is a prediction. A state's shares are as our DFT code divides it among the atoms, and another division would give other shares.", "caution": "Some of these results are doubtful; see the notes after them.", "zero_of_the_shifts": "The blank only adds HfO₂ to HfO₂, which should shift nothing, yet its vacuum step lies 0.26 ± 0.05 V from that of the stack with no layer, for an unknown cause. So the zero of these shifts is unsure by about that much, and those from the blank were mostly more negative than the measured ones. This layer's mean shift is negative from the blank and positive from the stack with no layer, so the calculation doesn't show which way it moves a threshold.", "threshold_shift_of_all_cells_V": {"mean": -0.204, "standard_error": 0.069, "cells": 127, "mean_from_the_stack_with_no_layer": 0.061}, "r2SCAN": {"vacuum_step_hafnia_less_silica_eV": -1.442, "slab_gap_eV": 4.006, "highest_filled_state_shares": {"Si": 0.0, "O": 0.95, "Hf": 0.05, "Ga": 0.0, "Dy": 0.0}, "lowest_empty_state_shares": {"Si": 0.0, "O": 0.41, "Hf": 0.56, "Ga": 0.02, "Dy": 0.0}, "threshold_shift_V": -0.423, "largest_force_left_eV_per_angstrom": 0.108, "dopants": {"Dy": {"effective_coordination_number": 5.44, "oxygen_bond_angstrom": 2.283, "share_of_its_oxygens_on_Si": 0.47, "share_of_its_oxygens_on_Hf": 0.68}, "Ga": {"effective_coordination_number": 4.08, "oxygen_bond_angstrom": 1.859, "share_of_its_oxygens_on_Si": 0.29, "share_of_its_oxygens_on_Hf": 0.71}}, "Si_O_Si_bridges": 40, "oxygens_on_one_Si": 16, "O_O_bonds": 0}, "structure_from_the_learned_potentials": {"cell_angstrom": [10.5, 10.5, 29.0], "elements": "Si O O O O Si O Si O O O O O O O O Si O O O O Si Si O Si Si Si Si O O O O O O O O O Si O O O Si Si O O O Si O Si Si Si Si O O Si O O O O O O O Si Si O O Si Si O Si O O O O O O O Hf O O O O O O Hf Hf Hf Hf Hf Hf Hf O O Hf Hf Hf Hf Hf Hf Hf Hf Hf Hf O O O O O Hf O O O Hf O O Hf O O O O O O O O O O O O O Hf O O Hf O O O O O Hf O O O O O O Ga Ga O Ga O O O Ga O O Dy O Dy Dy O Dy O O O", "tags": "00000110011001011111111110001000100000011011111001110100100101001111111022111212111212111222212111111221221221112122111222122212221122221112211211111111111111111111", "positions_angstrom": [[9.438, 1.567, 7.352], [3.667, 6.087, 7.512], [10.252, 8.343, 5.732], [7.912, 2.169, 7.505], [0.241, 3.894, 8.633], [0.272, 7.046, 11.613], [7.938, 9.626, 13.065], [0.986, 3.529, 7.26], [6.335, 0.138, 7.267], [6.373, 5.672, 11.914], [7.893, 9.892, 15.875], [3.45, 8.221, 9.035], [4.907, 9.695, 5.375], [0.378, 2.236, 11.149], [9.073, 8.654, 8.231], [10.459, 1.648, 13.727], [0.088, 8.178, 15.767], [5.387, 10.259, 13.747], [0.578, 5.636, 10.792], [1.71, 0.082, 18.611], [1.648, 7.904, 11.761], [6.148, 6.946, 10.824], [6.715, 0.175, 12.907], [9.876, 6.649, 12.879], [10.101, 4.957, 9.69], [6.342, 1.71, 7.622], [2.511, 9.424, 8.445], [1.383, 8.343, 5.935], [3.902, 2.779, 14.916], [2.467, 2.821, 7.382], [5.47, 8.047, 7.315], [5.261, 2.635, 6.806], [9.085, 3.815, 10.261], [9.355, 0.16, 6.572], [1.267, 4.969, 6.586], [10.402, 2.577, 6.496], [9.43, 6.233, 8.972], [3.481, 10.419, 5.787], [10.253, 1.352, 8.746], [1.794, 9.971, 9.771], [5.26, 6.452, 9.553], [2.72, 5.62, 6.265], [3.009, 3.316, 13.631], [6.397, 4.196, 13.995], [5.977, 1.905, 9.189], [5.635, 8.124, 11.725], [0.96, 1.477, 12.445], [7.583, 8.795, 5.986], [6.082, 9.27, 6.451], [6.702, 1.812, 10.619], [1.919, 9.469, 11.341], [8.955, 7.674, 9.488], [2.229, 6.995, 5.501], [8.294, 1.491, 10.498], [9.071, 9.065, 6.643], [2.196, 9.582, 5.216], [0.844, 10.399, 12.134], [1.453, 8.596, 7.541], [3.56, 4.339, 5.599], [7.513, 7.462, 10.15], [3.37, 10.364, 7.427], [9.958, 8.107, 10.654], [4.518, 7.212, 8.324], [3.714, 2.834, 6.286], [7.477, 1.474, 13.616], [9.363, 7.143, 15.85], [1.508, 10.388, 16.956], [5.719, 4.239, 12.485], [2.453, 2.015, 12.787], [9.671, 2.246, 10.087], [6.181, 0.522, 11.432], [3.457, 1.497, 5.356], [0.333, 9.768, 21.757], [3.838, 1.994, 21.965], [0.347, 7.209, 18.607], [3.882, 7.681, 14.077], [1.188, 1.407, 16.549], [7.336, 0.522, 23.346], [7.839, 2.468, 18.547], [7.332, 9.768, 21.759], [10.081, 5.039, 17.744], [4.827, 6.059, 19.534], [5.592, 3.27, 20.176], [5.584, 6.929, 23.777], [7.353, 4.045, 19.533], [3.836, 0.52, 23.344], [1.575, 5.796, 17.357], [7.392, 9.101, 19.525], [3.561, 7.93, 15.93], [2.084, 8.359, 22.241], [9.085, 3.112, 22.261], [9.083, 4.486, 23.73], [2.086, 1.672, 23.781], [8.263, 6.089, 17.314], [5.585, 8.359, 22.241], [0.263, 9.059, 19.322], [2.391, 2.32, 18.087], [7.773, 0.954, 17.438], [9.11, 0.128, 14.36], [4.208, 9.968, 19.173], [3.958, 4.339, 19.707], [7.334, 5.778, 23.356], [3.834, 5.779, 23.355], [5.476, 8.643, 20.14], [9.084, 6.928, 23.776], [5.583, 9.733, 23.708], [6.309, 2.144, 16.155], [2.082, 4.486, 23.73], [5.586, 3.111, 22.262], [6.857, 6.643, 15.61], [4.11, 4.156, 12.693], [9.137, 8.302, 20.223], [0.334, 5.778, 23.354], [3.548, 6.003, 16.635], [3.833, 4.519, 21.776], [0.336, 0.522, 23.344], [6.201, 10.465, 18.522], [8.919, 10.291, 18.719], [3.364, 9.857, 11.854], [0.334, 4.52, 21.775], [5.584, 4.487, 23.73], [7.335, 4.52, 21.775], [2.143, 8.448, 20.178], [0.335, 1.997, 21.966], [9.088, 9.731, 23.709], [2.083, 6.928, 23.775], [3.635, 8.407, 18.141], [3.835, 7.242, 21.96], [0.334, 7.242, 21.958], [9.085, 8.358, 22.242], [10.482, 9.208, 14.567], [2.279, 2.995, 19.955], [2.087, 3.111, 22.261], [9.086, 1.671, 23.783], [7.334, 7.242, 21.958], [7.337, 1.996, 21.967], [1.617, 3.848, 17.012], [6.813, 4.754, 17.618], [10.227, 5.397, 19.803], [5.588, 1.671, 23.784], [2.086, 9.733, 23.71], [2.184, 5.654, 19.301], [8.352, 5.908, 19.413], [3.83, 9.767, 21.756], [6.291, 3.128, 11.478], [7.551, 2.834, 14.917], [6.85, 8.418, 16.176], [7.444, 7.881, 17.904], [3.425, 7.192, 19.58], [4.009, 3.531, 17.884], [9.262, 3.67, 20.193], [8.754, 4.301, 15.095], [4.429, 8.838, 12.83], [2.637, 9.836, 15.951], [1.455, 7.302, 15.92], [4.623, 0.755, 15.642], [8.946, 1.686, 15.849], [5.091, 4.392, 16.187], [8.125, 6.028, 13.881], [5.191, 9.105, 16.158], [0.195, 3.179, 15.409], [1.72, 4.098, 14.154], [3.895, 0.948, 17.808], [0.279, 9.283, 17.063]]}, "structure_after_r2SCAN": {"cell_angstrom": [10.5, 10.5, 29.0], "elements": "Si O O O O Si O Si O O O O O O O O Si O O O O Si Si O Si Si Si Si O O O O O O O O O Si O O O Si Si O O O Si O Si Si Si Si O O Si O O O O O O O Si Si O O Si Si O Si O O O O O O O Hf O O O O O O Hf Hf Hf Hf Hf Hf Hf O O Hf Hf Hf Hf Hf Hf Hf Hf Hf Hf O O O O O Hf O O O Hf O O Hf O O O O O O O O O O O O O Hf O O Hf O O O O O Hf O O O O O O Ga Ga O Ga O O O Ga O O Dy O Dy Dy O Dy O O O", "tags": "00000110011001011111111110001000100000011011111001110100100101001111111022111212111212111222212111111221221221112122111222122212221122221112211211111111111111111111", "positions_angstrom": [[9.438, 1.567, 7.352], [3.667, 6.087, 7.512], [10.252, 8.343, 5.732], [7.912, 2.169, 7.505], [0.241, 3.894, 8.633], [0.33, 7.064, 11.593], [8.068, 9.601, 13.026], [0.986, 3.529, 7.26], [6.335, 0.138, 7.267], [6.436, 5.656, 11.886], [8.1, 9.827, 15.842], [3.45, 8.221, 9.035], [4.907, 9.695, 5.375], [0.453, 2.249, 11.123], [9.073, 8.654, 8.231], [10.559, 1.698, 13.723], [0.286, 8.123, 15.709], [5.508, 10.249, 13.728], [0.65, 5.674, 10.744], [1.879, 0.031, 18.574], [1.694, 7.938, 11.743], [6.179, 6.929, 10.806], [6.839, 0.146, 12.884], [9.966, 6.639, 12.868], [10.136, 4.979, 9.69], [6.342, 1.71, 7.622], [2.511, 9.424, 8.445], [1.383, 8.343, 5.935], [4.051, 2.755, 14.92], [2.467, 2.821, 7.382], [5.47, 8.047, 7.315], [5.261, 2.635, 6.806], [9.144, 3.844, 10.314], [9.355, 0.16, 6.572], [1.267, 4.969, 6.586], [10.402, 2.577, 6.496], [9.43, 6.233, 8.972], [3.481, 10.419, 5.787], [10.253, 1.352, 8.746], [1.816, 9.995, 9.77], [5.268, 6.449, 9.547], [2.72, 5.62, 6.265], [3.122, 3.328, 13.678], [6.535, 4.171, 13.964], [5.992, 1.891, 9.193], [5.683, 8.111, 11.706], [1.048, 1.529, 12.436], [7.583, 8.795, 5.986], [6.082, 9.27, 6.451], [6.742, 1.8, 10.612], [1.969, 9.5, 11.337], [8.972, 7.678, 9.488], [2.229, 6.995, 5.501], [8.338, 1.527, 10.495], [9.071, 9.065, 6.643], [2.196, 9.582, 5.216], [0.92, 10.44, 12.155], [1.453, 8.596, 7.541], [3.56, 4.339, 5.599], [7.526, 7.464, 10.122], [3.37, 10.364, 7.427], [9.975, 8.109, 10.656], [4.518, 7.212, 8.324], [3.714, 2.834, 6.286], [7.616, 1.44, 13.582], [9.559, 7.091, 15.812], [1.691, 10.344, 16.922], [5.796, 4.236, 12.484], [2.536, 2.073, 12.782], [9.72, 2.272, 10.087], [6.274, 0.488, 11.419], [3.457, 1.497, 5.356], [0.615, 9.716, 21.754], [4.119, 1.942, 21.962], [0.575, 7.123, 18.527], [4.03, 7.688, 14.048], [1.38, 1.364, 16.524], [7.618, 0.47, 23.343], [8.085, 2.406, 18.522], [7.614, 9.716, 21.756], [10.318, 4.929, 17.638], [5.003, 6.023, 19.489], [5.866, 3.253, 20.174], [5.866, 6.877, 23.774], [7.639, 3.98, 19.517], [4.117, 0.468, 23.342], [1.809, 5.722, 17.267], [7.678, 9.065, 19.523], [3.768, 7.903, 15.903], [2.366, 8.307, 22.239], [9.367, 3.06, 22.258], [9.365, 4.434, 23.728], [2.368, 1.62, 23.778], [8.522, 6.04, 17.313], [5.867, 8.307, 22.238], [0.512, 8.967, 19.255], [2.622, 2.255, 18.082], [8.01, 0.888, 17.414], [9.278, 0.083, 14.301], [4.527, 9.903, 19.148], [4.208, 4.276, 19.7], [7.616, 5.727, 23.353], [4.116, 5.727, 23.353], [5.773, 8.596, 20.132], [9.366, 6.876, 23.774], [5.865, 9.681, 23.706], [6.486, 2.124, 16.143], [2.364, 4.434, 23.727], [5.867, 3.059, 22.259], [7.034, 6.588, 15.636], [4.197, 4.191, 12.738], [9.409, 8.267, 20.215], [0.616, 5.726, 23.352], [3.77, 5.966, 16.607], [4.114, 4.467, 21.774], [0.617, 0.47, 23.342], [6.455, 10.41, 18.488], [9.167, 10.25, 18.679], [3.425, 9.888, 11.829], [0.615, 4.468, 21.772], [5.866, 4.435, 23.727], [7.617, 4.469, 21.772], [2.358, 8.359, 20.164], [0.617, 1.945, 21.963], [9.369, 9.679, 23.707], [2.365, 6.876, 23.772], [3.864, 8.37, 18.129], [4.116, 7.19, 21.957], [0.615, 7.19, 21.955], [9.367, 8.306, 22.239], [10.657, 9.172, 14.526], [2.528, 2.952, 19.955], [2.368, 3.059, 22.259], [9.367, 1.619, 23.78], [7.616, 7.19, 21.956], [7.618, 1.945, 21.964], [1.879, 3.77, 17.016], [7.057, 4.72, 17.651], [10.557, 5.251, 19.752], [5.869, 1.619, 23.781], [2.367, 9.682, 23.707], [2.375, 5.56, 19.246], [8.693, 5.828, 19.396], [4.112, 9.715, 21.754], [6.31, 3.099, 11.481], [7.715, 2.779, 14.881], [7.055, 8.364, 16.196], [7.704, 7.838, 17.911], [3.59, 7.125, 19.511], [4.262, 3.459, 17.886], [9.557, 3.57, 20.172], [8.887, 4.25, 15.079], [4.502, 8.872, 12.793], [2.841, 9.798, 15.937], [1.656, 7.252, 15.858], [4.803, 0.747, 15.627], [9.114, 1.63, 15.812], [5.342, 4.354, 16.211], [8.239, 5.96, 13.882], [5.406, 9.076, 16.159], [0.338, 3.156, 15.484], [1.849, 4.114, 14.241], [4.12, 0.88, 17.809], [0.484, 9.215, 17.014]]}, "notes_on_the_results": {"known_limit": "Where our DFT code holds a lanthanide's 4f shell in the core, it uses pslibrary's PAW files with an added f projector. That projector was set by agreement with VASP, so a repeat in VASP isn't wholly independent. "}, "run_times": ["melt and quench of 2 cells with the learned potential PET-MAD, 64 runs (164 atoms): 2,379 to 7,115 s each on 4 vCPUs (AMD EPYC, Intel Xeon).", "r²SCAN relaxation in our DFT code, 128 runs (164 atoms): 133 to 1,207 s each on 16 vCPUs (AMD EPYC, Intel Xeon).", "HSE06 single point in our DFT code, 4 runs (164 atoms): 446 to 975 s each on 16 vCPUs (AMD EPYC, Intel Xeon)."]}